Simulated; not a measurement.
{"title": "HF splitting its H–F bond, from starts over Zr and O, on bare monoclinic ZrO₂(001)", "sort": "an etchant's dissociation", "process": "chemical etching, by neutral molecules or atoms in a vacuum, with no ions, light or solvent", "equation": "the surface + HF(g) → F (on 1 Zr) + H (on 1 O), with the surface's Zr87–O92 formed, and Zr85–O92 parted", "notation": "A star marks an atom that is bound to the rest of the solid, a dot a dangling bond, and (g) one molecule or atom in the gas.", "surface": "bare monoclinic ZrO₂(001).", "molecules": ["HF, hydrogen fluoride"], "series": [{"series": "A molecule parts over two of the surface's atoms (the proton's relay: none; the surface: bare monoclinic ZrO₂(001); the atoms to which its halves are drawn: Zr and O)", "what_changes": "the etchant", "here": "HF"}, {"series": "A molecule parts over two of the surface's atoms (the etchant: HF; the proton's relay: none; the atoms to which its halves are drawn: a cation and O)", "what_changes": "the surface and its site", "here": "bare monoclinic ZrO₂(001); Zr and O"}, {"series": "A molecule parts over two of the surface's atoms (the etchant: HF; the proton's relay: none; the surface: bare monoclinic ZrO₂(001); the atoms to which its halves are drawn: Zr and O; the earlier steps' gas: HF)", "what_changes": "the number of earlier steps on that atom", "here": "0"}], "method": {"slab": "The slab was cut from the bulk crystal, with 4 trilayers, of which the lowest is held. Its back is bare and relaxed. For this record DFT relaxed all but the 24 held atoms of the slab's 96 (Zr₃₂O₆₄), in a periodic cell of 10.26 by 10.46 Å at 90° (1.07 nm²) that is 25 Å high. The cell's sides and the held atoms' places were set beforehand, with our DFT code, another plane-wave PAW code.", "dft": "Plane-wave PAW DFT in VASP 6.6.1, with a cutoff of 500 eV, the Γ point alone, Gaussian smearing of 0.01 eV and a dipole correction. Each gas is one molecule in a box, at the same cutoff. The PAW datasets are VASP's F_GW_new, H_GW, O_GW_new and Zr_sv_GW, whose projectors are applied in real space on slabs. Structures were converged on r²SCAN+rVV10's own forces, to 0.03 eV/Å unless a doubt says otherwise, by our optimiser, in which a learned potential only chooses the next point. Each energy is then a single point from a fresh start, with its total moment held at a whole number. Where a closed shell on a slab had orbitals that polarise easily, or a narrow gap, a start with opposed moments was tried too, and a triplet if that won, if the gap was narrow or, in r²SCAN+rVV10, if one atom had filled and empty levels close together. A molecule with a small gap was tried at other total moments. Other methods began from r²SCAN+rVV10's moments, and on a slab kept an open shell's total. The lowest state is given, and that search can miss a lower one. The values in HSE06-D3(BJ), rev-vdW-DF2 and RPBE are such single points on r²SCAN+rVV10's structures, and not those methods' own minima or saddles. RPBE has no dispersion term, so can put a state that dispersion binds, as it does a large adsorbed molecule, far too high. Short launches in RPBE start each run, seed its spins, and print the charges of r²SCAN+rVV10's orbitals, which they then hold still. Their energies and forces, of which VASP can warn, aren't used. HSE06's exact exchange is on VASP's coarser grid (PRECFOCK = Fast), which by an estimate puts about 1% of such cases off by 0.02 to 0.05 eV, or over 10% of a small value.", "search": "Paths were searched with the potential PET-MAD (PET-MAD-S 1.6, learned from r²SCAN without spin), with D3(BJ) added. From 8 choices of reacting atoms it relaxed 80 poses with the bonds half made, tried to climb from 16 of them to saddles, and drove the bonds from 10 other starts, and found 10 paths, repeats included. The choices were of these sorts: over two bonded atoms; over two atoms that aren't bonded. One of the lowest paths was then tried in DFT. A lower path, or another reaction altogether, may exist. Any barrier between the gas and the path's start wasn't searched for in DFT. Beside those counts, a second search from 40 new starts, with another learned potential, offered DFT no further path.", "zero_point_terms": "They are harmonic, from the vibrations of 9 atoms at and around the reacting bonds, with all the others held. DFT's are from central differences of 0.03 Å, which soften the turning of an X–H, so that a free H₂'s or HF's reads up to about 200i cm⁻¹. "}, "known_errors": ["This sort of step hasn't been checked against measurements. Where 17 saddles from the same search were set against experiments, mostly for small molecules on silicon and metals, r²SCAN+rVV10's energy from the gas was off by 0.38 eV on average (70% of their mean size), and too low in 16. These checks, and any counts of repeated searches, are from calculations in our DFT code, another code. The quickest 26 of 28 steps that were searched afresh in both codes had the same sort of outcome, though in one a search found only a part of the path. Their r²SCAN+rVV10 barriers and other energies differed by a mean 0.018 eV (under 2%), and by at most 0.05 eV but for two reaction energies (0.13 and 0.28 eV), whose searches probably found different products. The other 2 weren't compared.", "In a random 44 steps with a whole barrier, a harder search from another seed moved that by a mean 0.04 eV (3%), and lowered no highest saddle by over 0.05 eV, but in two it found only a barrier 0.3 or 0.5 eV (5 or 48%) higher. Of eight with a partial or stray path, it lowered one by 1.05 eV (75% of those barriers' mean). Of 11 with no barrier, it gave a saddle in one. ", "Energies are electronic ones, extrapolated to no smearing, with no zero-point, thermal or entropy terms and no spin–orbit coupling. They hold for this slab and coverage, and the slab's size wasn't varied for this case."], "reacting_bonds": {"mechanism_searched": "The molecule's F is drawn towards Zr, but may end elsewhere. Its H is drawn towards O, but may end elsewhere.", "site_and_mechanism": "over two bonded atoms", "bonds_to_break": ["F97–H98"], "pairs_that_the_search_drew_together": ["Zr85–F97", "O92–H98"]}, "outcome": "No barrier was found along this path. DFT followed it downhill to the reacted state. It starts 0.18 eV below the reactants apart, with the gas's nearest atom 2.7 Å from one of the surface's.", "values": [{"quantity": "barrier from the path's start to its end", "definition": "No saddle was found, in r²SCAN+rVV10. The other methods didn't test that.", "eV": {"r²SCAN+rVV10": 0.0}}, {"quantity": "reaction energy", "definition": "The energy of the path's end less that of the reactants apart. It's negative where the step releases energy. The product is the minimum in which this path ends, and may not be the lowest.", "eV": {"r²SCAN+rVV10": -2.99, "HSE06-D3(BJ)": -3.05, "rev-vdW-DF2": -2.73, "RPBE": -2.25}, "agreement": "The slab's 3 methods with dispersion agree on the sign, and span 0.32 eV, or 11% of r²SCAN+rVV10's value. RPBE, without dispersion, has the same sign as r²SCAN+rVV10.", "zero_point_term_to_add_eV": {"r²SCAN+rVV10": 0.11}}], "notes": ["A separate search over sites and conformers found no product of this equation alone that lies more than 0.05 eV below this path's."], "states": {"about": "All of these are r²SCAN+rVV10's, unless a key names another method. An atom's number is its place in the cell, and a bonded neighbour is any atom within about 1.3 times the sum of the covalent radii, which at a saddle can be a mere contact. Energies count from the surface before the step, with any arriving gas far away. Stiff vibrations are the harmonic ones above 1300 cm⁻¹, of the atoms around the reacting bonds alone. A slab's gap and edges are those of the whole thin slab at its k-points, surface states and underside included, so they aren't the material's own. Where a molecule has no bound empty level, its LUMO is a state of its box. The dipole is the whole cell's, and is positive where its positive end is on top. Bader's charges are from VASP's smooth valence density, in basins that critic2 found, and in tests lay up to 0.23 e from those of our DFT code (about 6% of Si's, and 10% of H's). ", "in_order": [{"state": "the surface before the step", "is": "a minimum", "bonded_neighbours_Å": {"Zr85": "O77 1.97, O93 1.99, O74 2.07, O92 2.10, O69 2.29", "O92": "Zr84 2.00, Zr85 2.10"}, "bader_charges_e": {"Zr85": 2.6, "O92": -1.29}, "gap_eV": {"r²SCAN+rVV10": 3.98, "HSE06-D3(BJ)": 5.05}, "band_edges_from_the_vacuum_eV": {"r²SCAN+rVV10": {"highest_filled": -7.34, "lowest_empty": -3.37}, "HSE06-D3(BJ)": {"highest_filled": -8.05, "lowest_empty": -3.0}}, "dipole_e_Å": 0.0}, {"state": "the arriving gas", "is": "a molecule of HF", "lengths_Å": {"F97–H98": 0.92}, "stiff_vibrations_per_cm": [4055], "bonded_neighbours_Å": {"F97": "H98 0.92", "H98": "F97 0.92"}, "bader_charges_e": {"F97": -0.77, "H98": 0.77}, "homo_lumo_gap_eV": {"r²SCAN+rVV10": 9.72, "HSE06-D3(BJ)": 10.73}}, {"state": "the path's start", "is": "no minimum, but the point from which DFT's free relaxation began, as the potential's search placed it", "energy_eV": -0.18, "lengths_Å": {"F97–H98": 0.92, "Zr85–F97": 3.72, "O92–H98": 2.75}}, {"state": "the path's end", "is": "a minimum", "energy_eV": -2.99, "lengths_Å": {"F97–H98": 1.92, "Zr85–F97": 1.97, "O92–H98": 0.97}, "stiff_vibrations_per_cm": [3662], "bonded_neighbours_Å": {"Zr85": "O93 1.93, O77 1.97, O74 2.07, O69 2.24, F97 1.97", "O92": "H98 0.97, Zr84 2.09, Zr87 2.21", "F97": "Zr85 1.97", "H98": "O92 0.97"}, "bader_charges_e": {"Zr85": 2.62, "O92": -1.35, "F97": -0.75, "H98": 0.68, "sum over the atoms from the gas": -0.07}, "gap_eV": {"r²SCAN+rVV10": 3.95, "HSE06-D3(BJ)": 5.02}, "dipole_e_Å": -0.16, "other_bonds_since_the_reactants": "Zr87–O92 formed, and Zr85–O92 parted"}]}, "structures": {"about": "Positions in Å of the reacting groups and the atoms that hold them, with the vacuum along +z. The minima and saddles are r²SCAN+rVV10's. The slab is periodic in its plane, so two bonded atoms may be printed a cell apart.", "the path's start": "O69 2.92 1.26 13.38; O74 3.17 -1.27 14.03; O77 5.31 1.52 14.32; Zr84 6.73 -2.38 14.92; Zr85 4.02 0.27 15.13; Zr87 -1.09 0.25 15.10; O92 5.55 -1.04 15.81; O93 2.77 1.54 15.99; F97 4.67 0.10 18.79; H98 5.31 -0.48 18.49", "the path's end": "O69 2.80 1.36 13.39; O74 3.19 -1.20 14.04; O77 5.21 1.56 14.38; Zr84 7.16 -2.72 14.78; Zr85 3.80 0.43 15.17; Zr87 -1.25 0.18 15.13; O92 7.47 -1.10 16.07; O93 2.61 1.66 16.07; F97 4.84 -0.58 16.50; H98 6.75 -0.72 16.60"}, "run_times": ["search for the step's paths with the learned potential PET-MAD and D3(BJ) (98 atoms): 531 s on 16 vCPUs (AMD EPYC).", "starts for a second search with the learned potential PET-MAD and D3(BJ) (98 atoms): 377 s on 8 vCPUs (AMD EPYC).", "searches for saddles and their ends with a learned potential, and not DFT (98 atoms): 25 s on one shared H100.", "r²SCAN+rVV10 relaxation in VASP, with the learned potential PET-MAD choosing the steps, 2 runs (96 to 98 atoms): 341 to 371 s each on 32 vCPUs (AMD EPYC).", "r²SCAN+rVV10 single point in VASP, after a rough start in RPBE, 4 runs (96 to 98 atoms): 242 to 295 s each on 32 vCPUs (AMD EPYC, Intel Xeon).", "r²SCAN+rVV10 relaxation of a molecule in VASP, with the learned potential PET-MAD choosing the steps (2 atoms): 112 s on 8 vCPUs (AMD EPYC).", "r²SCAN+rVV10 single point of a molecule in VASP, after a rough start in RPBE (2 atoms): 94 s on 8 vCPUs (AMD EPYC).", "r²SCAN+rVV10 search for saddles and their ends in VASP, with the learned potential PET-MAD choosing the steps (98 atoms): 1,948 s on 32 vCPUs (AMD EPYC).", "search for the lowest product with the learned potential PET-MAD and D3(BJ) (98 atoms): 493 s on 16 vCPUs (AMD EPYC).", "rev-vdW-DF2 single point of a molecule in VASP, after a rough start in RPBE (2 atoms): 34 s on 8 vCPUs (AMD EPYC).", "RPBE single point of a molecule in VASP, after a rough start in RPBE (2 atoms): 20 s on 8 vCPUs (AMD EPYC).", "HSE06-D3(BJ) single point of a molecule in VASP, after a rough start in RPBE (2 atoms): 30 s on 8 vCPUs (AMD EPYC).", "rev-vdW-DF2 single point in VASP, after a rough start in RPBE, 2 runs (96 to 98 atoms): 166 to 212 s each on 16 vCPUs (AMD EPYC).", "RPBE single point in VASP, after a rough start in RPBE, 2 runs (96 to 98 atoms): 167 to 215 s each on 16 vCPUs (AMD EPYC, Intel Xeon).", "HSE06-D3(BJ) single point in VASP, after a rough start in RPBE, 2 runs (96 to 98 atoms): 582 to 631 s each on 32 vCPUs (AMD EPYC).", "r²SCAN+rVV10 force constants by finite differences in VASP, 2 runs (96 to 98 atoms): 2,470 to 4,737 s each on 32 vCPUs (AMD EPYC).", "r²SCAN+rVV10 force constants by finite differences in VASP (2 atoms): 263 s on 8 vCPUs (AMD EPYC)."]}